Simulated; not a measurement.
{"property": "how strain changes a point defect's energies", "host": "B2 NiAl", "formula": "NiAl", "defect": "Li on a site of Al", "symbol": "Li_Al", "method": "Plane-wave PAW DFT, in a supercell of 128 sites with 6×6×6 k-points, Methfessel–Paxton smearing of 0.2 eV and the defect's own symmetry, at 0 K and without vibrations, dispersion or spin–orbit coupling. It started on that site and was rattled and relaxed, and no other site was searched. PBEsol relaxed the atoms to 0.005 eV/Å without strain, and to 0.01 at each strain of the series. r²SCAN and RPBE each moved the atoms again, without strain. Each method has its own lattice and elastic constants, and its cutoff's middle is 390 eV in PBEsol, 570 eV in r²SCAN and 390 eV in RPBE. Each relaxed cell was searched for lower electronic states of that symmetry. A strained one starts from the unstrained structure and magnetic order, so another form may come lower under strain. Dipoles come from the stress less the perfect supercell's, averaged over the defect's own symmetry.", "known_error": "On about 4×4×4 k-points the main method (PBEsol, or RPBE in Fe, Co and Ni) missed 63 measured volumes of solutes and vacancies in elemental metals by just over 25% of their mean size on average, with every clear sign right, which narrowly fails a mark that was set beforehand. It was worst in iron and for both vacancies that were checked, whose contractions came out about twice the measured ones. No compound was checked. The series' departures from straight lines depend on the k-mesh, and are unsure.", "definitions": "Strain and stress are positive in tension. The conventional cell's a lies along x and its b in the plane of x and y, and tensors are listed as xx, yy, zz, yz, xz and xy. The elastic dipole is minus the formation energy's slope in the strain, with the atoms' chemical potentials fixed. The relaxation volume is that energy's slope in the pressure, where 1 Å³ is 6.24 meV/GPa. It's the crystal's change of volume at a fixed number of sites. An atom's listed neighbours are only its nearest, and may leave out bonds that are over about a tenth longer. Under biaxial strain the crystal is a film on the named plane with a free face, and under uniaxial stress a bar along the named direction with free sides, both by linear elasticity.", "notes": [], "host_crystal": {"space_group": "Pm-3m", "a_b_c_Å": {"PBEsol": [2.862, 2.862, 2.862], "r²SCAN": [2.864, 2.864, 2.864], "RPBE": [2.916, 2.916, 2.916]}, "volume_per_atom_Å3": {"PBEsol": 11.72, "r²SCAN": 11.74, "RPBE": 12.4}, "bulk_modulus_GPa": {"PBEsol": 173, "r²SCAN": 176, "RPBE": 149}, "elastic_constants_in_PBEsol_GPa": {"C11": 225, "C12": 147, "C44": 128}}, "structure_in_PBEsol": {"point_group_within_0.04_Å": "m-3m", "in_words": "One Li has 8 Ni at 2.51 Å, and lies on a site of Al, which in the perfect crystal has 8 neighbours at a mean 2.48 Å.", "nearest_atoms_Å": ["Li 0.00 0.00 0.00", "Ni -1.45 -1.45 -1.45", "Ni -1.45 -1.45 1.45", "Ni 1.45 -1.45 -1.45", "Ni 1.45 -1.45 1.45", "Ni -1.45 1.45 -1.45", "Ni 1.45 1.45 -1.45", "Ni -1.45 1.45 1.45", "Ni 1.45 1.45 1.45"]}, "Bader_charges_and_volumes_in_PBEsol": "Li +0.82 e and 2.9 Å³; the perfect host's Al +1.74 e and 6.2 Å³; the perfect host's Ni -1.74 e and 17.2 Å³", "elastic_dipole_eV": {"PBEsol": [-1.8, -1.8, -1.8, 0.0, 0.0, 0.0], "r²SCAN": [-1.8, -1.8, -1.8, 0.0, 0.0, 0.0], "RPBE": [-1.1, -1.1, -1.1, 0.0, 0.0, 0.0]}, "relaxation_volume_Å3": {"PBEsol": -1.7, "r²SCAN": -1.6, "RPBE": -1.2}, "slopes_of_the_formation_energy": {"meV_per_%_of_biaxial_strain": {"(0 0 1)": {"PBEsol": 13, "r²SCAN": 13, "RPBE": 8}}, "meV_per_%_of_strain_under_uniaxial_stress": {"[1 0 0]": {"PBEsol": 4, "r²SCAN": 4, "RPBE": 2}}}, "agreement_of_the_methods": "Each of the defect's volumes and slopes has 3 methods. Of the 2 that aren't close to zero, they agree on every sign, and their range is a median 33% of the largest size.", "series_in_PBEsol": {"hydrostatic_pressure": {"volume_change_%": [-1.5, 0.0, 1.5], "pressure_GPa": [2.68, 0.0, -2.5], "defect": {"change_in_formation_energy_meV": [-30, 0, 24], "mean_distance_from_Li_to_its_8_nearest_Ni_Å": [2.488, 2.508, 2.527]}}, "biaxial_strain_on_(0 0 1)": {"strain_%": [-2.0, -1.0, 0.0, 1.0, 2.0], "stress_GPa": [-3.42, -1.75, 0.0, 1.86, 3.87], "volume_change_per_unit_strain": 0.69, "defect": {"change_in_formation_energy_meV": [-46, -16, 0, 9, 8], "mean_distance_from_Li_to_its_8_nearest_Ni_Å": [2.492, 2.501, 2.508, 2.515, 2.528]}}, "uniaxial_stress_along_[1 0 0]": {"strain_%": [-1.0, 0.0, 1.0], "stress_GPa": [-1.16, 0.0, 1.02], "volume_change_per_unit_strain": 0.21, "defect": {"change_in_formation_energy_meV": [-5, 0, 3], "mean_distance_from_Li_to_its_8_nearest_Ni_Å": [2.506, 2.508, 2.509]}}}, "run_times": ["PBEsol relaxation, in the DFT code (128 atoms): 26 s on 32 vCPUs (AMD EPYC).", "PBEsol relaxation and search for lower states of the perfect supercell, in the DFT code (128 atoms): 56 s on 32 vCPUs (AMD EPYC).", "PBEsol relaxation and search for lower states, in the DFT code (128 atoms): 162 s on 32 vCPUs (Intel Xeon).", "PBEsol relaxations and searches for lower states under strain of the perfect supercell, in the DFT code, 3 runs (128 atoms): 116 to 393 s each on 32 vCPUs (AMD EPYC).", "PBEsol relaxations and searches for lower states under strain, in the DFT code, 3 runs (128 atoms): 364 to 1,405 s each on 32 vCPUs (Intel Xeon).", "r²SCAN relaxation and search for lower states of the perfect supercell, in the DFT code (128 atoms): 123 s on 32 vCPUs (AMD EPYC).", "r²SCAN relaxation and search for lower states, in the DFT code (128 atoms): 894 s on 32 vCPUs (Intel Xeon).", "RPBE relaxation and search for lower states of the perfect supercell, in the DFT code (128 atoms): 76 s on 32 vCPUs (AMD EPYC).", "RPBE relaxation and search for lower states, in the DFT code (128 atoms): 225 s on 32 vCPUs (Intel Xeon)."]}